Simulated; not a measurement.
{"molecule": "PdCp", "what": "How (cyclopentadienyl)palladium ionises, takes up an electron and breaks into ions, in the gas", "formula": "C5H5Pd", "ligands": {"Cp": "cyclopentadienyl"}, "about": "Each species is calculated as one molecule in vacuum, in its lowest form found. Molecules are chosen to fill series, and some have never been made.", "series": ["The ions of MCp, in the gas", "The ions of PdX, in the gas", "Ions by the loss of Cp from MCp, in the gas", "Ions by the loss of X from PdX, in the gas"], "method": {"program": "PySCF 2.15.1, with density fitting. Our own code converges most of its orbitals, by direct minimisation, moves the atoms, and does some of its sums in a faster order.", "structures": "Relaxed in ωB97X-D3(BJ) and def2-TZVP (def2-SVP on C and H past 12 atoms), with core potentials beyond Kr, and with diffuse s and p functions for an anion. Differences of its forces gave the harmonic vibrations. Hirshfeld's charges and spins rest on spherical, spin-restricted Hartree–Fock atoms in their ground configurations, with fractional fillings.", "search": "A neutral's shapes, conformers and spins were searched with the learned potential OrbMol-v2, and then with DFT. Each ion was relaxed in its likely spins, first in def2-SVP, from the neutral's structure, from forms that the potential proposed and, with up to 8 atoms, from stretched and bent ones. It's the lowest form that any start reached, even if its bonds changed. Other isomers weren't searched for, and may lie lower.", "energies": "Differences of single points on those structures, with all electrons and scalar relativity (X2C), in x2c-TZVPPall with diffuse s, p and d functions (on H, x2c-TZVPall with a diffuse s). Each electronic state is the lowest found in ωB97X-D3(BJ), and the other methods start from it. Open shells are unrestricted, and so is a singlet where that was found to lower it. The main method is ωB97M-V, whose VV10 term is added after convergence, and B2GP-PLYP is a double hybrid. Each species has the spin that is lowest in ωB97M-V, unless all three other functionals put another lower. PBE0, and r²SCAN more so, tend to spread a hole or an extra electron too widely, which makes such ions too stable. An anion counts only if it holds its electron, in ωB97M-V and at its own structure, since the energy of one that doesn't depends on the basis.", "CCSD(T)": "On BHandHLYP's determinant of the same state, in x2c-QZVPPall with diffuse s to f functions (on H, x2c-TZVPPall with diffuse s and p). The empty orbitals are cut to the natural ones with fillings over about 10⁻⁴, and MP2 adds the rest. The valence is correlated, with the outer core of groups 1 to 12 and the filled d shell of groups 13 and 14. It isn't extrapolated to a complete basis.", "shared_terms": "Every method's value includes the same spin–orbit shift, from two-component X2C with Boettger's screening, in a split-valence basis, with 30% exact and 70% non-collinear Slater exchange, whose spin part is scaled where a transition metal's spin would otherwise change. In tests that scaling itself lowered a state by up to 0.14 eV (2% of an ionisation energy), and which states had it isn't recorded. The shift can also miss much of a degenerate level's lowering, which matters most in small radicals of heavy metals. Adiabatic values and thresholds are for 0 K, with the same unscaled zero-point energies. Vertical ones have none. An affinity is positive where the anion lies below the neutral.", "neutrals_whose_search_was_refined_in_PBE0-D3(BJ)_in_dft": ["PdCp", "Cp"]}, "checks_against_measurements": ["On 24 measured vertical ionisation energies of transition metals' compounds (d⁰ and d¹⁰ halides and oxides, metallocenes and two carbonyls), ωB97M-V is off by a mean of 0.22 eV (2.3%), which passes the limit of 5% that was set beforehand, as do its trends. It had no case like this one, so this counts as unchecked.", "On 23 measured adiabatic ionisation energies of transition metals' compounds (small oxides, carbonyls, Cp compounds and three monofluorides), ωB97M-V is off by a mean of 0.22 eV (2.9%), which passes the limit of 5% that was set beforehand, as do its trends. It had no case like this one, so this counts as unchecked.", "On 36 measured adiabatic electron affinities of transition metals' compounds (mostly oxides and carbonyls, with only two halides), ωB97M-V is off by a mean of 0.20 eV (9.8%), which passes the limit of 12% that was set beforehand, as do its trends. It had no case like this one, so this counts as unchecked.", "On 14 measured vertical detachment energies (two thirds of them of metal halides' closed-shell anions), ωB97M-V is off by a mean of 0.13 eV (2.7%), but that is too few to judge. It gave no value for 1 more. Its mean signed error is -2.0%, and its largest is 0.22 eV. Its differences between related molecules are 17% off, and 5 of the 5 that are clearly not zero have the right sign. The other methods' mean errors are PBE0-D3(BJ) 11.1% on 14, r²SCAN-D4 15.0% on 14, B2GP-PLYP-D3(BJ) 5.4% on 14, CCSD(T) 1.2% on 14.", "On 16 measured thresholds of dissociative ionisation (of halomethanes, three hydrides and three carbonyls), ωB97M-V is off by a mean of 0.25 eV (2.1%), which passes the limit of 3% that was set beforehand, as do its trends. It had no case like this one, so this counts as unchecked.", "Vertical affinities and the other thresholds have no check of their own."], "check_of_the_search": "120 of these molecules, of up to 25 atoms, were drawn at random and calculated again from other starts, with twice the search. Of 63 main-group ones, 59 kept their ionisation energies and adiabatic affinity within 0.05 eV (about 0.5% of an ionisation energy), and in 1 a value changed by over 0.2 eV or only one search found the ion. Of 57 with a transition metal, 54 kept their ionisation energies and adiabatic affinity within 0.05 eV (about 0.5% of an ionisation energy), and in none a value changed by over 0.2 eV or only one search found the ion.", "check_in_a_second_code": "Psi4 1.11 repeated ωB97M-V's single points for 56 small molecules drawn at random, from its own first guess and with no search for the electronic state. Of 99 adiabatic ionisation energies and affinities, 88 agree within 0.02 eV (about 0.2% of an ionisation energy, or 1% of an affinity), and 9 differ by over 0.1 eV. In 8 of those Psi4's total energies are the higher, as they would be if it stopped in a higher state. The median difference is 0.3 meV. ", "doubts": ["Some of these results are doubtful; see the notes after them."], "ionisation": {"vertical_ionisation_energy": {"eV": {"ωB97M-V": 7.0, "PBE0-D3(BJ)": 6.85, "r²SCAN-D4": 6.72, "B2GP-PLYP-D3(BJ)": 6.9, "CCSD(T)": 6.98}, "agreement": "They agree on its sign, and span 0.28 eV (4% of ωB97M-V's).", "of_which_eV": {"spin–orbit": 0.02}}, "adiabatic_ionisation_energy": {"eV": {"ωB97M-V": 6.98, "PBE0-D3(BJ)": 6.83, "r²SCAN-D4": 6.71, "B2GP-PLYP-D3(BJ)": 6.76, "CCSD(T)": 6.93}, "agreement": "They agree on its sign, and span 0.27 eV (4% of ωB97M-V's).", "of_which_eV": {"zero-point": 0.08, "spin–orbit": 0.02}}, "the_ion's_relaxation_from_the_neutral's_structure_in_ωB97M-V_eV": -0.1, "the_orbital_that_is_emptied_in_ωB97M-V": {"percent_on": {"C 2p": 57, "Pd 4d": 42}, "rms_radius_Å": 1.8, "without_that_electron_it_is_a": "triplet"}}, "attachment": {"vertical_electron_affinity": {"eV": {"ωB97M-V": 0.89, "PBE0-D3(BJ)": 0.8, "r²SCAN-D4": 0.82, "B2GP-PLYP-D3(BJ)": 1.13, "CCSD(T)": 1.02}, "agreement": "They agree on its sign, and span 0.33 eV (37% of ωB97M-V's).", "of_which_eV": {"spin–orbit": -0.03}}, "adiabatic_electron_affinity": {"the_ion_is": "rearranged", "eV": {"ωB97M-V": 1.21, "PBE0-D3(BJ)": 1.29, "r²SCAN-D4": 1.36, "B2GP-PLYP-D3(BJ)": 1.52, "CCSD(T)": 1.37}, "agreement": "They agree on its sign, and span 0.31 eV (26% of ωB97M-V's).", "of_which_eV": {"zero-point": 0.01, "spin–orbit": -0.03}}, "anion's_vertical_detachment_energy": {"the_ion_is": "rearranged", "eV": {"ωB97M-V": 1.63, "PBE0-D3(BJ)": 1.58, "r²SCAN-D4": 1.6, "B2GP-PLYP-D3(BJ)": 1.87, "CCSD(T)": 1.79}, "agreement": "They agree on its sign, and span 0.29 eV (18% of ωB97M-V's).", "of_which_eV": {"spin–orbit": -0.06}}, "the_ion's_relaxation_from_the_neutral's_structure_in_ωB97M-V_eV": -0.31, "the_extra_electron's_orbital_in_the_relaxed_anion_in_ωB97M-V": {"percent_on": {"C 2p": 46, "Pd 4d": 43, "Pd 5s": 7, "beyond the free atoms' filled and partly filled shells": 4}, "rms_radius_Å": 2.0, "without_that_electron_it_is_a": "doublet"}, "notes": ["PdCp⁻ has 2 stretched or broken Pd–C bonds (3.37 Å).", "A spectrum is unlikely to show the adiabatic value, since that form is so unlike the neutral, and a barrier may lie between them.", "In the search's def2-SVP, the lowest form with the neutral's bonds is a singlet 0.2 eV higher, which may not be a minimum."]}, "breaking": {"a_threshold_is": "The least energy that an electron has to bring, for two parts at rest in their lowest forms. An ion can appear later than that, since no barrier or rate of breaking is calculated, and attachment happens only at the molecule's resonances, which aren't calculated either. A negative threshold means that the step gives out energy. To break a bond into neutrals or an ion pair, an electron usually has to excite the molecule first, which can take several eV more than the energy given. Only the breaks that are listed were calculated, and another, such as one within a ligand or the loss of H2 or HX, may need less.", "breaks": [{"parts": [{"species": "Pd", "name": "palladium atom", "spins": {"Pd": "singlet", "Pd⁺": "doublet", "Pd⁻": "doublet"}, "in_ωB97M-V_eV": {"adiabatic ionisation energy": 8.28, "adiabatic electron affinity": 0.2}}, {"species": "Cp", "name": "cyclopentadienyl radical", "spins": {"Cp": "doublet", "Cp⁺": "triplet", "Cp⁻": "singlet"}, "in_ωB97M-V_eV": {"adiabatic ionisation energy": 8.32, "adiabatic electron affinity": 1.78}}], "thresholds": [{"bond dissociation energy at 0 K": "PdCp → Pd + Cp", "eV": {"ωB97M-V": 1.72, "PBE0-D3(BJ)": 1.87, "r²SCAN-D4": 2.12, "B2GP-PLYP-D3(BJ)": 1.89, "CCSD(T)": 1.99}, "agreement": "They agree on its sign, and span 0.40 eV (23% of ωB97M-V's).", "of_which_eV": {"zero-point": -0.07, "spin–orbit": 0.05}}, {"dissociative ionisation": "e⁻ + PdCp → Pd⁺ + Cp + 2 e⁻", "eV": {"ωB97M-V": 10.0, "PBE0-D3(BJ)": 10.15, "r²SCAN-D4": 10.44, "B2GP-PLYP-D3(BJ)": 10.21, "CCSD(T)": 10.21}, "agreement": "They agree on its sign, and span 0.44 eV (4% of ωB97M-V's).", "of_which_eV": {"zero-point": -0.07, "spin–orbit": -0.11}, "dissociation_energy_of_PdCp⁺_into_these_in_ωB97M-V_eV": 3.02}, {"dissociative ionisation": "e⁻ + PdCp → Pd + Cp⁺ + 2 e⁻", "eV": {"ωB97M-V": 10.04, "PBE0-D3(BJ)": 10.11, "r²SCAN-D4": 10.32, "B2GP-PLYP-D3(BJ)": 10.07, "CCSD(T)": 10.38}, "agreement": "They agree on its sign, and span 0.34 eV (3% of ωB97M-V's).", "of_which_eV": {"zero-point": 0.01, "spin–orbit": 0.05}, "dissociation_energy_of_PdCp⁺_into_these_in_ωB97M-V_eV": 3.05}, {"dissociative attachment": "e⁻ + PdCp → Pd⁻ + Cp", "eV": {"ωB97M-V": 1.52, "PBE0-D3(BJ)": 1.29, "r²SCAN-D4": 1.34, "B2GP-PLYP-D3(BJ)": 1.44, "CCSD(T)": 1.44}, "agreement": "They agree on its sign, and span 0.23 eV (15% of ωB97M-V's).", "of_which_eV": {"zero-point": -0.07, "spin–orbit": 0.04}, "dissociation_energy_of_PdCp⁻_into_these_in_ωB97M-V_eV": 2.73}, {"dissociative attachment": "e⁻ + PdCp → Pd + Cp⁻", "eV": {"ωB97M-V": -0.06, "PBE0-D3(BJ)": 0.13, "r²SCAN-D4": 0.43, "B2GP-PLYP-D3(BJ)": 0.05, "CCSD(T)": 0.17}, "agreement": "They disagree on its sign, and span 0.49 eV (817% of ωB97M-V's).", "of_which_eV": {"zero-point": -0.06, "spin–orbit": 0.05}, "dissociation_energy_of_PdCp⁻_into_these_in_ωB97M-V_eV": 1.15}, {"ion pair": "e⁻ + PdCp → Pd⁺ + Cp⁻ + e⁻", "eV": {"ωB97M-V": 8.22, "PBE0-D3(BJ)": 8.42, "r²SCAN-D4": 8.76, "B2GP-PLYP-D3(BJ)": 8.37, "CCSD(T)": 8.4}, "agreement": "They agree on its sign, and span 0.54 eV (7% of ωB97M-V's).", "of_which_eV": {"zero-point": -0.06, "spin–orbit": -0.11}}]}], "notes": ["In ωB97M-V the lowest dissociative ionisation here is e⁻ + PdCp → Pd⁺ + Cp + 2 e⁻, at 10.00 eV. Another is lower in PBE0-D3(BJ), r²SCAN-D4 and B2GP-PLYP-D3(BJ).", "In ωB97M-V the lowest dissociative attachment here is e⁻ + PdCp → Pd + Cp⁻, at -0.06 eV. It's the lowest in the other methods too."]}, "structures": [{"species": "PdCp", "spin": "doublet", "⟨S²⟩_in_ωB97M-V": 0.75, "in_ωB97X-D3(BJ)": {"parts": [{"part": "Pd", "count": 1, "Hirshfeld_charge_e": 0.45, "Hirshfeld_spin": 0.63}, {"part": "Cp", "count": 1, "distances_Å": {"Pd–C": [2.303, 2.364, 2.369, 2.379, 2.383]}, "Hirshfeld_charge_e": -0.45, "Hirshfeld_spin": 0.37}], "zero_point_energy_eV": 2.203, "atoms_Å": "Pd 0.000 0.000 0.000; C -0.665 1.967 -0.997; C -0.394 2.318 0.365; C 0.968 2.074 0.592; C 1.568 1.649 -0.656; C 0.571 1.632 -1.640; H -1.624 2.053 -1.488; H -1.115 2.673 1.086; H 1.499 2.225 1.521; H 2.617 1.432 -0.802; H 0.698 1.383 -2.683"}}, {"species": "PdCp⁺", "spin": "triplet", "⟨S²⟩_in_ωB97M-V": 2.01, "spins_relaxed": ["singlet", "triplet"], "electronic_energies_of_other_low_spins_over_this_one_eV": {"singlet": {"ωB97M-V": 0.15, "PBE0-D3(BJ)": 0.18, "r²SCAN-D4": 0.18, "B2GP-PLYP-D3(BJ)": 0.18, "note": "This is a mixture of spins (⟨S²⟩ is 1.02 in ωB97M-V), so the pure singlet's gap may differ much. It's probably about twice as large."}}, "starts_relaxed": {"by the learned potential": 32, "by DFT": 4}, "in_ωB97X-D3(BJ)": {"parts": [{"part": "Pd", "count": 1, "Hirshfeld_charge_e": 0.76, "Hirshfeld_spin": 0.96}, {"part": "Cp", "count": 1, "distances_Å": {"Pd–C": [2.29, 2.291, 2.293, 2.295, 2.296]}, "Hirshfeld_charge_e": 0.24, "Hirshfeld_spin": 1.04}], "zero_point_energy_eV": 2.284, "atoms_Å": "Pd 0.000 0.000 0.000; C 0.214 2.165 0.725; C 1.406 1.807 0.028; C 1.059 1.537 -1.329; C -0.348 1.728 -1.470; C -0.870 2.116 -0.201; H 0.145 2.433 1.770; H 2.399 1.757 0.452; H 1.743 1.246 -2.113; H -0.917 1.605 -2.381; H -1.904 2.339 0.019"}}, {"species": "PdCp⁻", "spin": "singlet", "spins_relaxed": ["singlet", "triplet"], "starts_relaxed": {"by the learned potential": 28, "by DFT": 4}, "in_ωB97X-D3(BJ)": {"parts": [{"part": "Pd", "count": 1, "Hirshfeld_charge_e": -0.01}, {"part": "Cp", "count": 1, "distances_Å": {"Pd–C": [2.145, 2.692, 2.697, 3.37, 3.372]}, "Hirshfeld_charge_e": -0.99}], "zero_point_energy_eV": 2.189, "atoms_Å": "Pd 0.000 0.000 0.000; C -1.639 2.771 -1.003; C -1.371 3.057 0.358; C -0.080 2.608 0.662; C 0.479 2.024 -0.526; C -0.517 2.142 -1.556; H -2.575 2.964 -1.518; H -2.067 3.507 1.059; H 0.440 2.733 1.604; H 1.544 1.882 -0.706; H -0.385 1.851 -2.591"}}], "notes_on_the_results": {"doubts": ["PdCp keeps 1 imaginary mode, of up to 122i cm⁻¹, which pushing the atoms that way didn't remove."]}, "run_times": ["ωB97X-D3(BJ) relaxations of a neutral species, with its vibrations, and its single points in four functionals and with spin–orbit coupling, and its ions at that structure, its Hartree–Fock orbitals and its dipole in small fields, in PySCF (11 atoms): 1,752 s on 8 vCPUs (AMD EPYC).", "CCSD(T) in a quadruple-zeta basis, in PySCF, 6 runs (11 atoms): 374 to 2,999 s each on 16 vCPUs (AMD EPYC, Intel Xeon).", "search over the ions' shapes, conformers and spins, with the learned potential OrbMol-v2, 2 runs (10 to 11 atoms): 28 to 59 s each on 4 vCPUs (AMD EPYC).", "ωB97X-D3(BJ) relaxations of a cation, with its vibrations, and its single points in four functionals and with spin–orbit coupling, in PySCF (11 atoms): 1,054 s on 8 vCPUs (AMD EPYC).", "ωB97X-D3(BJ) relaxations of an anion, with its vibrations, and its single points in four functionals and with spin–orbit coupling, in PySCF (11 atoms): 1,539 s on 8 vCPUs (AMD EPYC).", "ωB97X-D3(BJ) relaxations of a neutral species, with its vibrations, and its single points in four functionals and with spin–orbit coupling, and its ions at that structure, its Hartree–Fock orbitals and its dipole in small fields, in PySCF, 2 runs (1 to 10 atoms): 61 to 519 s each on 4 vCPUs (AMD EPYC).", "CCSD(T) in a quadruple-zeta basis, in PySCF, 3 runs (1 atoms): 18 to 28 s each on 4 vCPUs (AMD EPYC).", "ωB97X-D3(BJ) relaxations of a cation, with its vibrations, and its single points in four functionals and with spin–orbit coupling, in PySCF, 2 runs (1 to 10 atoms): 54 to 537 s each on 4 vCPUs (AMD EPYC).", "ωB97X-D3(BJ) relaxations of an anion, with its vibrations, and its single points in four functionals and with spin–orbit coupling, in PySCF, 2 runs (1 to 10 atoms): 40 to 441 s each on 4 vCPUs (AMD EPYC).", "CCSD(T) in a quadruple-zeta basis, in PySCF, 3 runs (10 atoms): 145 to 487 s each on 8 vCPUs (AMD EPYC, Intel Xeon)."]}